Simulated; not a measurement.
{"step": "SiH2I2* → SiH2I* + I*", "covered_by": "Si*, 25 in the cell, or 15.8 a nm²", "face": "PtSi(011)", "about": "Part of a network of reactions for the thermal atomic layer deposition of PtSi on itself. The slab was cut from the crystal at rev-vdW-DF2's lattice (a = 5.657, b = 3.626, c = 5.967 Å), and is 8.2 Å thick, with its lowest 50% of atoms held and Si outermost. In rev-vdW-DF2 it had the lowest surface energy of 37 endings of 9 low-index faces that aren't polar, each in its smallest cell, at chemical potentials midway between those of the film's equilibria with its two neighbouring solids. In rev-vdW-DF2's tests of this slab with Cl, CO and an adatom, a finer k-mesh than the energies' moved an energy of adsorption by up to 0.02 eV (1.4%), and more held layers by 0.11 eV (9.7%), where the percentages are of those energies' mean size.", "method": "Plane-wave PAW DFT in our DFT code. rev-vdW-DF2 made the structures and vibrations, from starts that learned potentials proposed, and r²SCAN+rVV10, optB88-vdW and RPBE are single points on those structures. optB88-vdW is close kin to rev-vdW-DF2, so their agreement shows little. RPBE has no dispersion, so it binds large fragments too weakly, to the slab and to each other. A star marks what is adsorbed. Energies are electronic, with no zero-point energy unless they say so. PET-MAD ran with D3 dispersion. The slab is Pt48Si48, with its lowest 48 atoms held, in a cell of 1.58 nm² by 30 Å, with a dipole correction. Its k-mesh is 2×2 shifted for structures and 2×2 shifted for energies, which are extrapolated from a Gaussian smearing of 0.2 eV. Each energy had a search for lower electronic states. rev-vdW-DF2's also tested for a magnet, and the other methods have spin only where it found one. In a bond or a structure the slab's atoms are marked (s) and the layer's (l), and z is from the slab's highest atom under the layer alone. Atoms count as bonded within 1.22 times the sum of their covalent radii plus 0.1 Å, and hollows of different stacking aren't told apart. Wavenumbers are with the slab held still, so by the reduced mass the stretch of a bond to one of its atoms is too low, by up to about half where that atom is much the lighter. The layer is held still too, so the stretch of a heavy atom's bond to one of its light atoms can be several times too low. The layer serves as the surface. Its atoms stay near their places in the lowest arrangement found in which all touch the slab, and none of the slab's moves by over about 1.8 Å. Each energy is taken against that layer alone. Whatever the equation names is added to the whole layer. Whether such a layer would form, or last at a process's temperature, isn't tested here. Each reactant and product is at its lowest found, in a cell of its own with the whole layer. But SiH2I2* was sought by landing the free molecule, so a lower form may lie behind a barrier. A path may pass through such a form, and the values still count from the given one.", "the_layer_alone_in_rev-vdW-DF2": {"copies_by_their_bonds": {"Si to 1 Pt and 1 Si": 13, "Si to 1 Si": 7, "Si to 1 Pt and 2 Si": 2, "Si to 2 Pt and 1 Si": 2, "no bond to the slab": 1}, "contacts_of_bonding_length_between_copies": {"Si–Si": 39}, "it_rebuilds_the_face": "It moves atoms of the slab by up to about 0.8 Å."}, "search": "The learned potential PET-MAD began 18 scans and 40 guesses with the bonds half made, and refined the lowest. DFT tried 2 of its lowest paths, and a lower one may exist. Moves between sites are taken to be faster than the step.", "known_errors": ["Against 15 barriers of small molecules on Ru, Rh, Ir and NiAl, derived from measurements (three are those of functionals that match molecular beams, one of them RPBE), the mean absolute error was 0.41 eV (46% of the mean size) in rev-vdW-DF2, 0.50 (55%) in r²SCAN+rVV10, 0.35 (39%) in optB88-vdW and 0.16 (18%) in RPBE. On average rev-vdW-DF2 put the 7 from the gas 0.56 eV (77%) too low, the 5 splittings on the surface 0.29 eV (31%) too low and the 3 recombinations 0.28 eV (22%) too high. In rev-vdW-DF2, 29 differences between them of over 0.2 eV (0.87 on average) were 58% off, and 86% had the right sign. So rev-vdW-DF2 missed our pass mark (0.2 eV and 25%, with differences under 50% off and 85% right in sign). RPBE met it. Trends between faces are barely tested. No measured case had a halogen, a precursor or a large ligand, or was on Mo or a silicide.", "That check is of clean faces. Among spectators only two values were checked, water's binding among O on Ru and CO's barrier to burning among O on Rh (with 0.44 of a layer, against the measured 0.5), and the mean absolute error was 0.18 eV (20% of the mean size) in rev-vdW-DF2, 0.33 (37%) in r²SCAN+rVV10, 0.18 (21%) in optB88-vdW and 0.27 (30%) in RPBE. These are too few for a pass.", "A lower arrangement may exist. A fragment that is no step's reactant has seldom had such a start.", "Of 161 random states and tops on covered faces, a search twice as long from another seed found one lower by over 0.1 eV for 29 (18%), by 1.12 eV at most, and only a higher one for 25. It found one for 1 of the 2 that had none.", "In 14 random cases with no spin in the narrower cells, VASP's r²SCAN+rVV10 gave the saddles' heights over their two ends within 0.008 eV of this program's on average (1.0% of their mean size), and 0.04 eV at worst."], "outcome": "The top is a saddle that was converged on DFT's forces, with a negative curvature along its mode. DFT relaxations from its two sides gave the structures before and after it. Those could stop at 0.05 eV/Å, so either may be a shelf and no true minimum.", "top_above_the_reactants_eV": {"covered": {"rev-vdW-DF2": 0.24, "r²SCAN+rVV10": 0.25, "optB88-vdW": 0.3, "RPBE": 0.34, "range": "0.10 eV, 35% of their mean size (0.06 eV without RPBE)"}, "clean": {"rev-vdW-DF2": 0.1, "r²SCAN+rVV10": 0.08, "optB88-vdW": 0.15, "RPBE": 0.14}}, "top_above_the_free_molecule_eV": {"covered": {"rev-vdW-DF2": -0.39, "r²SCAN+rVV10": -0.38, "optB88-vdW": -0.43, "RPBE": 0.61, "range": "1.04 eV, 230% of their mean size (0.05 eV without RPBE)", "signs": "differ, but only by RPBE's"}, "clean": {"rev-vdW-DF2": -0.48, "r²SCAN+rVV10": -0.56, "optB88-vdW": -0.52, "RPBE": 0.42}}, "top_above_the_products_eV": {"covered": {"rev-vdW-DF2": 1.61, "r²SCAN+rVV10": 1.51, "optB88-vdW": 1.85, "RPBE": 1.71, "range": "0.34 eV, 20% of their mean size (0.34 eV without RPBE)"}, "clean": {"rev-vdW-DF2": 1.57, "r²SCAN+rVV10": 1.81, "optB88-vdW": 1.58, "RPBE": 1.7}}, "reaction_energy_eV": {"covered": {"rev-vdW-DF2": -1.37, "r²SCAN+rVV10": -1.26, "optB88-vdW": -1.55, "RPBE": -1.38, "range": "0.29 eV, 21% of their mean size (0.29 eV without RPBE)", "signs": "agree"}, "clean": {"rev-vdW-DF2": -1.48, "r²SCAN+rVV10": -1.73, "optB88-vdW": -1.43, "RPBE": -1.57}}, "rise_of_the_top_from_the_clean_face_eV": {"rev-vdW-DF2": 0.1, "r²SCAN+rVV10": 0.19, "optB88-vdW": 0.08, "RPBE": 0.19, "range": "0.11 eV, 79% of their mean size (0.11 eV without RPBE)", "signs": "agree"}, "rates": {"about": "By transition-state theory, at kT/h over the highest in free energy of the top and the two sides, with no tunnelling, diffusion or count of equivalent paths. Where two fragments meet, a constant is per site, and is to be multiplied by both coverages. The adsorbate's atoms vibrate harmonically on a rigid slab, with imaginary modes and those under 50 cm⁻¹ raised to that, which understates the entropy of what is loosely bound. They leave out the layer's own vibrations and the entropy of its arrangements.", "°C": [200, 300, 400], "forward": {"rev-vdW-DF2_zero_point_change_to_the_top_eV": -0.03, "rev-vdW-DF2_prefactor_over_the_top_at_300_°C_per_s": "1.1e+12", "log10_rate_constant_per_s": {"rev-vdW-DF2": [9.8, 10.2, 10.5], "r²SCAN+rVV10": [9.7, 10.1, 10.4], "optB88-vdW": [9.1, 9.6, 10.0], "RPBE": [8.7, 9.3, 9.7], "range": [1.1, 0.9, 0.8], "range_without_RPBE": [0.7, 0.6, 0.5]}}, "backward": {"rev-vdW-DF2_zero_point_change_to_the_top_eV": -0.02, "rev-vdW-DF2_prefactor_over_the_top_at_300_°C_per_s": "1.5e+12", "log10_rate_constant_per_s": {"rev-vdW-DF2": [-4.7, -1.7, 0.3], "r²SCAN+rVV10": [-3.6, -0.9, 1.1], "optB88-vdW": [-7.3, -3.9, -1.5], "RPBE": [-5.9, -2.7, -0.5], "range": [3.7, 3.0, 2.6], "range_without_RPBE": [3.7, 3.0, 2.6]}}, "from_the_gas": {"about": "Of an ideal gas that is trapped at every collision, and then either leaves or takes this step, on 15 sites a nm².", "collisions_per_site_and_s_at_10_Pa": [4800.0, 4400.0, 4000.0], "log10_chance_per_collision": {"rev-vdW-DF2": [-1.0, -1.5, -1.8], "r²SCAN+rVV10": [-1.1, -1.6, -1.9], "optB88-vdW": [-0.6, -1.1, -1.5], "RPBE": [-11.6, -10.3, -9.3], "range": [11.0, 9.2, 7.8], "range_without_RPBE": [0.5, 0.5, 0.4]}}}, "in_rev-vdW-DF2": {"apart": {"SiH2I2*": "no bond to the slab", "I*": "I to 1 Si", "SiH2I*": "Si to 1 Si"}, "along_the_path": {"before": {"eV_against_the_top_on_the_structures_mesh": -0.12, "parting_Si2–I5_Å": 2.46, "bonded": "no bond to the slab"}, "top": {"eV_against_the_top_on_the_structures_mesh": 0.0, "parting_Si2–I5_Å": 2.61, "bonded": "Si to 1 Si"}, "after": {"eV_against_the_top_on_the_structures_mesh": -1.03, "parting_Si2–I5_Å": 4.54, "bonded": "Si to 1 Si; I to 1 Si"}}, "at_the_top": {"bonds_to_the_slab_Å": {"Si2–Si(l)": [2.71]}, "own_bonds_Å": {"I1–Si2": 2.48, "Si2–H3": 1.51, "Si2–H4": 1.49, "Si2–I5": 2.61}, "bader_charge_e": -0.13, "bader_charges_e": {"I1": -0.47, "Si2": 2.04, "H3": -0.62, "H4": -0.61, "I5": -0.47}, "work_function_eV": {"the_layer_alone": 4.58, "with_it": 4.75}, "wavenumbers_cm-1": "29i 15 23 31 58 68 165 179 316 460 667 696 772 1949 2173", "structure_Å": "I1 0.00 0.00 5.32; Si2 -1.93 1.21 4.33; H3 -2.24 0.94 2.88; H4 -2.29 2.48 5.00; I5 -3.96 -0.23 5.09; Si(l) -0.21 2.61 2.78"}}, "notes": ["SiH2I2* is bound differently on the clean face (I to 1 Si), so the two faces' values are of unlike states.", "SiH2I2* is taken as it lands from the gas, with no full bond from its Si to the slab. A form with one may be much lower, and may be the one in which it lands on another face.", "In RPBE the reactant lies above the free molecule at this structure, so barriers and rates from that state mean little there."], "doubts": ["Some of these results are doubtful; see the notes after them."], "notes_on_the_results": {"doubts": ["I* moves distant atoms of the slab or the layer by up to 0.86 Å, so its energy may include a change of the face itself.", "SiH2I* moves distant atoms of the slab or the layer by up to 0.88 Å, so its energy may include a change of the face itself."]}, "run_times": ["a search for a fragment's layers with the learned potential PET-MAD (124 atoms): 2,722 s on 16 vCPUs (AMD EPYC).", "anneals by molecular dynamics, and relaxations with a learned potential, and not DFT (121 atoms): 119 s on one shared H100.", "relaxations with a learned potential, and not DFT (121 atoms): 1 s on one shared H100.", "rev-vdW-DF2 relaxation of a slab in our DFT code, 4 runs (121 atoms): 138 to 180 s each on 16 vCPUs (AMD EPYC).", "rev-vdW-DF2 single point on a slab in our DFT code, with a search for lower electronic states, 4 runs (121 to 126 atoms): 53 to 506 s each on 16 vCPUs (AMD EPYC).", "a search for a fragment's poses with the learned potential PET-MAD (126 atoms): 736 s on 16 vCPUs (Intel Xeon).", "a search for a step's saddles with the learned potential PET-MAD (126 atoms): 1,860 s on 16 vCPUs (Intel Xeon).", "rev-vdW-DF2 search for a saddle and its ends in our DFT code, with the learned potential PET-MAD choosing the steps (126 atoms): 1,498 s on 16 vCPUs (AMD EPYC).", "r²SCAN+rVV10 single point on a slab in our DFT code, with a search for lower electronic states, 2 runs (121 to 126 atoms): 292 to 326 s each on 16 vCPUs (AMD EPYC, Intel Xeon).", "optB88-vdW single point on a slab in our DFT code, with a search for lower electronic states, 2 runs (121 to 126 atoms): 74 to 112 s each on 16 vCPUs (Intel Xeon).", "RPBE single point on a slab in our DFT code, with a search for lower electronic states, 2 runs (121 to 126 atoms): 65 to 80 s each on 16 vCPUs (AMD EPYC, Intel Xeon).", "rev-vdW-DF2 force constants of an adsorbate by finite differences in our DFT code (126 atoms): 625 s on 16 vCPUs (AMD EPYC)."]}